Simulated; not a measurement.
{"formula": "MgNiSn3", "space_group": "Cmmm", "property": "plasma frequency and Fermi velocity", "method": {"name": "r²SCAN", "program": "The DFT code and BoltzTraP2 26.3.1", "known_error": "In our tests on 28 metals, its plasma frequencies missed the measured ones by 13% in the median and were mostly too high, most of all in the magnets Fe and FeSn, at 1.7 and 2.6 times the measured."}, "notes": ["BoltzTraP2 interpolated the bands from 1076 irreducible k-points. The sums over the Fermi surface are at 300 K, without spin–orbit coupling. The plasma frequency is Drude's, unscreened. All electrons are taken to have one mean free path λ, which isn't calculated. Correlations that make electrons heavier are left out.", "The remaining notes are on the crystal's structure and ground state.", "r²SCAN puts grey tin, the reference for Sn, about 0.1 eV per atom too far below white tin, the metal (against the real difference in Mehl et al., arXiv:2010.07168). So a metal's formation energy can be about 0.1 eV too high for each Sn atom, as our fit to measured intermetallics also finds, with a wide scatter. That changes its energy above the hull only where elemental Sn is a competing phase."], "structure": {"cell": {"a": 4.366, "b": 24.291, "c": 4.364}, "sites": [["Mg", "4i", 0, 0.16, 0], ["Ni", "4j", 0, 0.3872, 0.5], ["Sn", "4i", 0, 0.4404, 0], ["Sn", "4j", 0, 0.0601, 0.5], ["Sn", "4j", 0, 0.2868, 0.5]], "relaxed_in": "r²SCAN", "starting_structure": "a guess, made by putting other elements into a known structure and scaling its cell"}, "values": {"plasma_frequency_eV": 4.63, "rms_fermi_velocity_1e5_m_per_s": 7.64, "resistivity_times_mean_free_path_1e-16_ohm_m2": 18.6, "lowest_plasma_frequency_eV": 3.16, "highest_plasma_frequency_eV": 5.5, "resistivity_times_mean_free_path_along_best_axis_1e-16_ohm_m2": 13.9, "resistivity_times_mean_free_path_along_worst_axis_1e-16_ohm_m2": 34.0}, "ground_state": {"method": "r²SCAN", "program": "dft", "energy_above_hull_meV_per_atom": 171, "magnetic_order": "none"}, "notes_on_the_results": {"notes": ["The plasma frequency is 5.50 eV along c, 4.90 along a and 3.16 along b, with a root mean square of 4.63. On their own k-mesh, these sums have 0.33 states per eV and atom at the Fermi level.", "The resistivity times λ is 13.9 × 10⁻¹⁶ Ω m² along c, 16.7 along a and 34.0 along b, with a harmonic mean of 18.6."]}, "run_times": {"this_property": ["r²SCAN single point with band energies, 7 runs (10 atoms, 243 k-points): from 9 s (bands at 75 k-points) to 34 s (bands at 1,076 k-points) on 16 vCPUs, summing to 2.3 min.", "BoltzTraP2, band interpolation and Boltzmann transport, 4 runs (10 atoms, 7 bands): from 5 s (75 irreducible k-points) to 12 s (1,076 irreducible k-points) on 4 vCPUs (Intel Xeon), summing to 34 s.", "Together these used 39 vCPU-minutes."]}}